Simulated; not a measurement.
{"formula": "Fe2Pt8In", "space_group": "C2/m", "property": "magnetocrystalline anisotropy and orbital moments", "method": {"name": "r²SCAN with spin–orbit coupling, in the projected form, by second variation, summed by tetrahedra", "program": "dft", "known_error": "On 20 ferromagnetic metals in our tests, given their measured structures and orders, it had the measured easy direction for 16 and the anisotropy constant within a factor of two for 10, but another order can reverse its sign. r²SCAN has no unique form for spins that can tilt. On 60 random magnets with small cells, in the DFT code but with smearing, older PAW data and coarser k-meshes, the spin–orbit part in its multicollinear form, which we trust less, differed from the projected form's by a median of 21%, and had the other sign for 6. In the projected form, second variation came within 10% of self-consistent runs for 56 of the 58 of those that had both."}, "notes": ["The anisotropy field is 2K/M, the magnetic hardness is √(K/μ₀M²), and the bound on the energy product is for a coercivity as large as that field.", "With so heavy an element, second variation can be a third off a self-consistent result.", "The anisotropy is for 0 K, and includes the dipolar energy. We haven't tested the orbital moments against measurements.", "An element's sites are numbered as they come in the structure.", "The remaining notes are on the crystal's structure and ground state.", "r²SCAN puts the magnetic metals Cr, Fe and Co too low in energy beside many of their compounds, so one that has been made can seem unstable, most of all where that element is among its competing phases.", "r²SCAN can give a metal moments that are too large, or that the real one lacks, and can choose the wrong order."], "values": {"anisotropy_constant_MJ_per_m3": 4.19, "anisotropy_energy_meV_per_magnetic_atom": 2.2, "easy_axis": "b", "hard_axis": "[−0.59 0 1]", "direction_is_clear_of_the_k_point_error": true, "anisotropy_field_T": 17, "magnetic_hardness_parameter": 3.81, "bound_on_the_energy_product_kJ_per_m3": 72, "spin_magnetisation_T": 0.6, "orbital_moments_μB": {"spins along b": {"Fe": 0.06, "Pt1": 0.064, "Pt2": 0.052, "Pt3": 0.06, "Pt4": 0.044, "In": -0.004}, "spins along [0.38 0 1]": {"Fe": 0.069, "Pt1": 0.074, "Pt2": 0.05, "Pt3": 0.051, "Pt4": 0.041, "In": 0.0}}}, "structure": {"cell": {"a": 14.066, "b": 3.961, "c": 6.268, "beta": 106.1}, "sites": [["Fe", "4i", 0.2752, 0, 0.3505], ["Pt", "4i", 0.1008, 0, 0.4647], ["Pt", "4i", 0.1828, 0, 0.9198], ["Pt", "4i", 0.3526, 0, 0.7913], ["Pt", "4i", 0.4523, 0, 0.2782], ["In", "2a", 0, 0, 0]], "relaxed_in": "r²SCAN", "starting_structure": "a calculated one from the Alexandria database"}, "ground_state": {"method": "r²SCAN", "program": "dft", "energy_above_hull_meV_per_atom": 55, "magnetic_order": "ferromagnetic"}, "notes_on_the_results": {"notes": ["Spin–orbit coupling is added to the collinear state by second variation. In r²SCAN the spin moments within atomic spheres are Fe 3.47, Pt1 0.30, Pt2 0.25, Pt3 0.29, Pt4 0.18 μB. The magnetic atoms are taken to be those of Fe.", "The easiest direction is b. Spins along [0.38 0 1] cost 2.20 meV per magnetic atom more, and along [−0.59 0 1], the hardest, 2.56. The barrier between the first two is K = 4.19 MJ/m³, to within about 0.28 from the k-points and how they are summed.", "In meV per magnetic atom, the energy along [0.38 0 1] less that along b is made of +2.24 from spin–orbit coupling in second variation with smearing, −0.09 from removing the smearing and +0.04 from the dipolar fields between the atoms (without a sample's shape). Half the change in each element's spin–orbit energy is Fe +0.10, Pt +1.69, In +0.01. That splits what two elements cause together equally between them, and would add up to the first part if second order were exact.", "Orbital moments are means over a site's atoms, projected on orthogonalised (Löwdin) atomic orbitals, in second variation, and positive where parallel to the atom's spin.", "The dipolar part is summed over the spin density of the run without spin–orbit coupling. It leaves out each atom's field on itself, taking an atom to be all the points that lie nearest to it.", "In its projected form, r²SCAN sees the spin density only along the direction that is being tested, so a tilt of the spins away from that direction has no exchange field.", "The finest k-mesh has 2,160 points. The directions' energies are summed on it by tetrahedra, which have no smearing but converge more slowly with the k-mesh. The density, the spin and orbital moments and the elements' shares have a Gaussian smearing of 0.1 eV. The PAW data and the cutoff, of 627 eV, are the defaults of the DFT code."]}, "run_times": {"this_property": ["r²SCAN single point (11 atoms, 270 k-points, spin-polarised): 39 s on 8 vCPUs (Intel Xeon).", "NumPy and SciPy, dipolar sum over the spin density: 5 s on 8 vCPUs (Intel Xeon).", "r²SCAN single point with force-theorem magnetic anisotropy, continued from the converged state (11 atoms, 270 k-points, 2,160-point k-mesh for the non-self-consistent bands, spin-polarised): 6.7 min on 8 vCPUs (Intel Xeon).", "Together these used 59 vCPU-minutes."]}}